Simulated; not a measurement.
{"formula": "CaBi2MnO6", "space_group": "R3", "property": "spontaneous polarisation and its reversal", "method": {"name": "r²SCAN+U (U = 1.7 eV on Mn), by the Berry phase along a path from a relaxed non-polar structure, at 0 K", "program": "The DFT code, with our own scripts for that structure, the path, the branch and the barrier", "known_error": "In our tests on 22 ferroelectric phases, the polarisation at 0 K was typically 28% from the one measured at finite temperature and usually too high, by half or more in all five with barriers under 5 meV per atom. At worst it was 6.6 times the measured one in SrBi₂Ta₂O₉ and 3.5 times in Sn₂P₂S₆, or 1.9 and 2.3 times other published values, which we took up only after seeing those misses. No measurement tests the barrier or the field."}, "notes": ["The polarisation is the change from the reference, a non-polar structure halfway to the reversed crystal, on the one branch that the Berry phase follows over 10 points of a path from there to the crystal, which are interpolated and not relaxed. It is the charge that this route carries, and one that moves other atoms, or turns whole molecules, can give another size or the opposite sign.", "The reference was relaxed with its symmetry held, and is given with its own axes, origin and order of sites.", "The shifts of the crystal's sites run from the reference to the crystal, and are measured from the mean of the O atoms.", "The ideal field comes from the path's steepest slope of the energy against the polarisation, with the whole crystal turning over at once. Real crystals switch at far lower fields, by moving the walls between domains, if they don't break down first.", "The search went on to far references, which take a large shear, or a shift of over 1.2 Å for some atom or 0.56 Å as a root mean square.", "Of three far references that were found, DFT was given only the two that a learned potential, PET-OMat, chose after relaxing each itself. No value here is the potential's.", "References were sought only in the cell of the crystal's magnetic order. An antipolar order that needs a larger cell wasn't tried, and could lie far lower, even below the crystal.", "Where a cation has a lone pair, as Pb, Bi and Sn can, r²SCAN can greatly overstate the polar distortion, as it did in PbTiO₃ and Sn₂P₂S₆.", "The values leave out spin–orbit coupling.", "The remaining notes are on the crystal's structure and ground state.", "In our tests on oxides, the gap in r²SCAN with a U missed measured ones by 0.5 eV on average, and was about as often too wide as too narrow.", "With spin–orbit coupling a gap in r²SCAN+U is usually too narrow, so it needn't be nearer the real one than the gap without.", "r²SCAN+U can choose the wrong magnetic order, or give one to a crystal that really has none."], "caution": "Some of these results are doubtful; see the notes after them.", "values": {"spontaneous_polarisation_μC_per_cm2": 87.5, "switching_barrier_upper_bound_meV_per_atom": 106, "polar_well_depth_upper_bound_meV_per_atom": -33.9, "ideal_switching_field_upper_bound_MV_per_cm": 47.7, "its_components_along_the_axes_μC_per_cm2": {"c": -87.5}, "quanta_between_branches_μC_per_cm2": {"c": 170}, "shifts_along_the_polarisation_Å": {"Ca": 0.31, "Bi1": 1.13, "Bi2": 0.28, "Mn": 0.13, "O1": 0.19, "O2": -0.19}, "reference_band_gap_eV": 2.25, "reference_energy_above_the_crystal_meV_per_atom": -33.9, "reference_structure": {"space_group": "R-3", "cell": {"a": 5.938, "c": 13.19}, "sites": [["Ca", "3a", 0, 0, 0], ["Bi", "6c", 0, 0, 0.2786], ["Mn", "3b", 0, 0, 0.5], ["O", "18f", 0.0454, 0.2724, 0.5904]]}}, "structure": {"cell": {"a": 5.716, "c": 14.227}, "sites": [["Ca", "3a", 0, 0, 0], ["Bi", "3a", 0, 0, 0.2208], ["Bi", "3a", 0, 0, 0.7238], ["Mn", "3a", 0, 0, 0.5131], ["O", "9b", 0.0482, 0.77, 0.5992], ["O", "9b", 0.0914, 0.3421, 0.1113]], "relaxed_in": "r²SCAN+U (U = 1.7 eV on Mn)", "starting_structure": "a calculated one from the Alexandria database"}, "ground_state": {"method": "r²SCAN+U", "program": "dft", "energy_above_hull_meV_per_atom": 68, "magnetic_order": "antiferromagnetic"}, "notes_on_the_results": {"notes": ["Barrier to reversal: at most 106 meV per atom, which is the rise out of the reference, since that lies lower. The crystal needs only 71.9 meV per atom, or less, to fall into it, over a hump at 39% of the way. The points between the two are interpolated and not relaxed, and another route could be easier.", "The path has a gap at every point that was calculated.", "A far one, in space group P-1, lies 163 meV per atom above the crystal. It gives no polarisation, since it came out with no gap, or one under 0.15 eV, which in a magnet may be a failing of the calculation.", "The reference lies below the crystal, so the crystal is at best metastable."]}, "run_times": {"this_property": ["r²SCAN+U relaxation, 6 runs (20 atoms, spin-polarised): from 12 s (36 k-points, 2 steps) to 44 s (36 k-points, 16 steps) on 16 vCPUs (AMD EPYC), summing to 3.0 min.", "r²SCAN+U single point, 3 runs (20 atoms, spin-polarised): from 34 s (160 k-points) to 69 s (320 k-points) on 16 vCPUs (AMD EPYC), summing to 2.5 min.", "r²SCAN+U single point with band energies, 3 runs (20 atoms, 160 k-points, spin-polarised): from 22 s (bands at 15 k-points) to 41 s (bands at 100 k-points) on 16 vCPUs (AMD EPYC), summing to 90 s.", "r²SCAN+U single point with Berry-phase polarisation, 12 runs (20 atoms, 75 k-points, spin-polarised): 12 to 31 s each on 16 vCPUs (AMD EPYC), summing to 5.2 min.", "The learned potential PET-OMat, screening of polarisation-switching paths (20 atoms, 3 paths): 35 s on 4 vCPUs (AMD EPYC).", "Together these used 3.3 vCPU-hours."]}}